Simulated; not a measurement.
{"material": "I4/mcm Zr₂Ni(101) on C2/c Pd₅B₂(100)", "family": "joints between two conductors", "design": {"substrate": "Pd5B2", "film": "Zr2Ni", "fit": 1}, "method": "One abrupt interface between two stoichiometric slabs in vacuum, at 0 K, with the film strained to the substrate. Indices are on the axes of each space group's standard setting. Each crystal was relaxed beforehand in r²SCAN+rVV10 in VASP. The learned potential PET-MAD ranked its faces and endings, and with D3 chose the arrangement, and but for magnetic metals and some other magnets set the film's thinning and inner displacements and each slab's far face, which DFT holds as they are. r²SCAN+rVV10 in our DFT code (PAW, 480 eV, dipole correction) relaxed up to 6 Å on each side of the interface, and the same atoms of each slab alone, for up to three pairs of endings. The values are those of the pair with the highest work of separation less the cost of its two cuts, which is the potential's less what the bare slabs gain in DFT.", "check_against_measurements": {"summary": "The works were compared with published values for 30 pairs. The 6 pairs of solid elements, whose values rest on estimated surface energies, were 0.27 J/m² off (root mean square), but the 24 of a metal on a carbide, nitride or boride, mostly measured as liquid drops and then raised by 28% (the median by which the solid metals' calculated surface energies exceed their liquids' measured surface tensions), were 1.3 J/m² too high on average, and their differences hardly beat predicting none (1.15 against 1.26 J/m²). The work functions of 41 faces, nearly all of elements, were 0.31 eV off, and 0.11 eV too low on average. Works between other compounds, and the distance, are unchecked. About a fifth of the library was added after this comparison: most of its magnets, ordered alloys and semimetals, every crystal of over 24 atoms, and those with Pr, Nd or a noble gas.", "properties": {"work of separation": {"bar": "missed, with an error in a change of 1.18 J/m², against a bar of 0.45 and 1.44 for predicting no change", "least_change_taken_as_resolved": "1.45 J/m²"}, "contact potential": {"bar": "missed, with an error in a change of 0.41 eV, against a bar of 0.30 and 0.82 for predicting no change", "least_change_taken_as_resolved": "0.45 eV"}}}, "warnings": ["Nothing tests how far the two crystals would react in time, or whether this interface could be grown. Other faces, endings or oxygen contents can give very different values."], "caution": "Some of these results are doubtful; see the notes after them.", "substrate": {"formula": "Pd5B2", "space_group": "C2/c", "lattice_lengths_A": [12.818, 4.963, 5.477], "face": "(100)", "cells_in_the_ending": 1, "outer_planes_before_relaxing": "Pd₂, Pd₂B₂ at 1.3 Å, Pd₂ at 2.7 Å", "on_the_relaxed_bare_face": "each element's outermost atom lies at a depth of 0.0 Å for Pd and 1.5 Å for B", "bare_work_function_eV": 4.91}, "film": {"formula": "Zr2Ni", "space_group": "I4/mcm", "lattice_lengths_A": [6.451, 6.451, 5.235], "face": "(101)", "cells_in_the_ending": 1, "outer_planes_before_relaxing": "Zr, Ni at 0.3 Å, Zr at 0.7 Å, Zr at 2.0 Å", "on_the_relaxed_bare_face": "each element's outermost atom lies at a depth of 0.0 Å for Zr and 0.3 Å for Ni", "note": "The lattice lengths are the unstrained crystal's, and the bare levels the strained film's.", "bare_work_function_eV": 3.64}, "fit": "4 cells of Zr₂Ni(101) on 4 of Pd₅B₂(100), with [1-1-1] along [001], in 108.7 Å² and 184 atoms; the film is strained by +4.1% and −2.6% in the plane and −0.4% along its normal", "values": {"work_of_separation_J_per_m2": 4.22, "shortest_distance_across_A": 2.44, "contact_potential_eV": -1.28}, "standard_errors": {"work_of_separation_J_per_m2": 0.05, "contact_potential_eV": 0.34, "shortest_distance_across_A": 0.1}, "definitions": {"work_of_separation_J_per_m2": "The energy to part the interface into two relaxed slabs, with the film still strained.", "shortest_distance_across_A": "The shortest distance between an atom of the substrate and one of the film.", "contact_potential_eV": "The film's work function less the substrate's, on the bare faces that join.", "standard_errors": "Rough allowances for tied endings, a field in a slab, charge in r²SCAN's bands or a semimetal's gap on the k-mesh. They aren't statistical, and leave out the method's own error."}, "search": ["the learned potential PET-MAD, with D3's dispersion, relaxed 48 placings of 3 pairs of endings, and has a work of separation of 4.43 J/m² for this one", "Pd₅B₂ ends, before relaxing and in one cell of its face, in Pd₂, Pd₂B₂ at 1.3 Å, Pd₂ at 2.7 Å", "Zr₂Ni ends, before relaxing and in one cell of its face, in Zr, Ni at 0.3 Å, Zr at 0.7 Å, Zr at 2.0 Å"], "other_endings": ["in the same DFT with Pd₅B₂ ending in Pd₂, Pd₂B₂ at 1.4 Å, Pd₂ at 2.7 Å, which ranks 0.15 J/m² behind: contact potential −0.60 eV and work of separation 4.13 J/m², with a bare work function of 4.23 eV for Pd₅B₂ and Ni–B nearest across (its joined cell's furthest atom, of Pd, moved 0.76 Å; less sure, for the start of a reaction or of mixing)", "in the same DFT with Pd₅B₂ ending in Pd₂B₂, Pd₂ at 1.5 Å, Pd₂ at 2.4 Å, which ranks 0.20 J/m² behind: contact potential −1.21 eV and work of separation 4.02 J/m², with a bare work function of 4.85 eV for Pd₅B₂ and Ni–B nearest across (its joined cell's furthest atom, of Pd, moved 0.83 Å)", "another pair of endings ties with the first, in this ranking or in the potential's alone, so its values could have come first"], "bonding": "shortest distance across 2.44 Å (Ni–Pd, the film's atom first); contacts within 1.17 times their covalent radii and 0.7 Å of both atoms' shortest: Ni–Pd 11.0 per nm² at 2.44–2.92 Å, Zr–Pd 32.2 per nm² at 2.61–3.33 Å, Zr–B 1.8 per nm² at 2.89–3.01 Å", "structure": {"cell_A": [[0.0, 5.477, 0.0], [-19.851, 0.0, 0.0], [0.0, 0.0, 38.4]], "symbols": "Pd Pd B B Pd Pd Pd Pd B B Pd Pd Pd Pd Pd Pd B B Pd Pd Pd Pd B B Pd Pd Pd Pd Pd Pd B B Pd Pd Pd Pd B B Pd Pd Pd Pd Pd Pd B B Pd Pd Pd Pd B B Pd Pd Pd Pd Pd Pd B B Pd Pd Pd Pd B B Pd Pd Pd Pd Pd Pd B B Pd Pd Pd Pd B B Pd Pd Pd Pd Pd Pd B B Pd Pd Pd Pd B B Pd Pd Pd Pd Pd Pd B B Pd Pd Pd Pd B B Pd Pd Pd Pd Zr Ni Zr Zr Ni Zr Zr Ni Zr Zr Ni Zr Zr Ni Zr Zr Ni Zr Zr Ni Zr Zr Ni Zr Zr Ni Zr Zr Ni Zr Zr Ni Zr Zr Ni Zr Zr Ni Zr Zr Ni Zr Zr Ni Zr Zr Ni Zr Zr Ni Zr Zr Ni Zr Zr Ni Zr Zr Ni Zr Zr Ni Zr Zr Ni Zr Zr Ni Zr Zr Ni Zr", "substrate_atoms": 112, "positions_from_the_learned_potential_A": [[-11.86, 1.75, 7.48], [-12.95, 4.48, 7.48], [-11.13, 3.63, 7.93], [-13.69, 0.89, 7.94], [-10.34, 5.33, 8.76], [-14.48, 2.59, 8.76], [-12.0, 3.37, 9.92], [-12.82, 0.63, 9.92], [-11.4, 4.94, 11.2], [-13.42, 2.2, 11.21], [-10.4, 1.37, 11.31], [-14.42, 4.11, 11.31], [-12.75, 0.57, 12.59], [-12.06, 3.31, 12.59], [-14.43, 2.54, 13.72], [-10.32, 5.32, 13.64], [-13.41, 4.4, 14.04], [-11.34, 1.71, 13.93], [-12.48, 0.4, 15.26], [-12.06, 3.18, 15.25], [-14.48, 4.14, 16.27], [-10.09, 1.56, 16.38], [-13.46, 0.34, 17.04], [-10.93, 3.17, 17.41], [-12.83, 2.25, 17.67], [-12.01, 4.88, 18.17], [-10.3, 1.59, 19.21], [-15.09, 3.12, 19.36], [-6.9, 1.75, 7.48], [-7.99, 4.48, 7.48], [-6.17, 3.63, 7.93], [-8.72, 0.89, 7.94], [-5.38, 5.33, 8.76], [-9.51, 2.59, 8.76], [-7.04, 3.37, 9.92], [-7.85, 0.63, 9.92], [-6.44, 4.94, 11.2], [-8.45, 2.2, 11.21], [-5.43, 1.37, 11.31], [-9.46, 4.11, 11.31], [-7.79, 0.57, 12.59], [-7.1, 3.31, 12.59], [-9.44, 2.55, 13.77], [-5.41, 5.31, 13.71], [-8.44, 4.46, 14.08], [-6.44, 1.7, 13.99], [-7.64, 0.49, 15.33], [-7.15, 3.19, 15.31], [-9.7, 4.32, 16.07], [-5.16, 1.4, 16.47], [-8.73, 0.32, 17.35], [-6.08, 3.08, 17.19], [-7.75, 2.17, 18.01], [-6.86, 4.91, 17.8], [-5.18, 0.8, 19.38], [-9.43, 4.25, 18.67], [-1.94, 1.75, 7.48], [-3.03, 4.48, 7.48], [-1.21, 3.63, 7.93], [-3.76, 0.89, 7.94], [-0.42, 5.33, 8.76], [-4.55, 2.59, 8.76], [-2.08, 3.37, 9.92], [-2.89, 0.63, 9.92], [-1.48, 4.94, 11.2], [-3.49, 2.2, 11.21], [-0.47, 1.37, 11.31], [-4.5, 4.11, 11.31], [-2.83, 0.57, 12.59], [-2.13, 3.31, 12.59], [-4.51, 2.51, 13.77], [-0.42, 5.21, 13.73], [-3.51, 4.42, 14.04], [-1.44, 1.62, 13.94], [-2.82, 0.52, 15.28], [-2.1, 3.17, 15.22], [-4.64, 4.17, 16.05], [-0.33, 1.15, 16.09], [-4.0, 0.02, 17.61], [-1.15, 2.75, 17.09], [-2.6, 1.68, 18.18], [-2.07, 4.57, 17.56], [-0.05, 4.85, 19.29], [-4.5, 3.5, 18.61], [-16.83, 1.75, 7.48], [-17.92, 4.48, 7.48], [-16.1, 3.63, 7.93], [-18.65, 0.89, 7.94], [-15.3, 5.33, 8.76], [-19.44, 2.59, 8.76], [-16.96, 3.37, 9.92], [-17.78, 0.63, 9.92], [-16.36, 4.94, 11.2], [-18.38, 2.2, 11.21], [-15.36, 1.37, 11.31], [-19.38, 4.11, 11.31], [-17.72, 0.57, 12.59], [-17.02, 3.31, 12.59], [-19.37, 2.52, 13.78], [-15.32, 5.25, 13.74], [-18.37, 4.4, 14.14], [-16.35, 1.64, 14.02], [-17.61, 0.44, 15.38], [-16.99, 3.17, 15.32], [-19.44, 3.99, 16.36], [-15.06, 1.37, 16.11], [-18.75, 0.33, 17.4], [-15.84, 2.89, 17.24], [-17.07, 1.55, 18.22], [-17.14, 4.41, 17.89], [-14.66, 0.27, 18.68], [-19.62, 2.08, 18.53], [-14.14, 2.12, 30.92], [-18.44, 0.87, 30.61], [-16.1, 4.96, 30.33], [-16.77, 2.33, 29.06], [-14.51, 0.93, 28.72], [-18.74, 4.99, 28.41], [-16.11, 4.94, 27.02], [-15.44, 2.2, 26.67], [-18.09, 2.15, 26.3], [-18.75, 4.95, 25.04], [-16.43, 3.53, 24.66], [-15.77, 0.77, 24.31], [-18.11, 2.14, 22.97], [-17.41, 4.82, 22.62], [-15.09, 3.41, 22.32], [-15.89, 0.76, 20.97], [-18.4, 0.85, 20.64], [-17.74, 3.49, 20.27], [-9.18, 0.75, 30.92], [-13.47, 4.98, 30.61], [-11.14, 3.59, 30.33], [-11.8, 0.96, 29.06], [-9.54, 5.04, 28.72], [-13.77, 3.63, 28.41], [-11.15, 3.57, 27.02], [-10.47, 0.83, 26.67], [-13.13, 0.78, 26.3], [-13.77, 3.55, 25.06], [-11.46, 2.1, 24.64], [-10.8, 4.81, 24.3], [-13.13, 0.63, 22.97], [-12.43, 3.33, 22.62], [-10.15, 1.9, 22.27], [-10.92, 4.7, 20.9], [-13.47, 4.66, 20.65], [-12.8, 1.91, 20.27], [-4.22, 4.85, 30.92], [-8.51, 3.61, 30.61], [-6.17, 2.22, 30.33], [-6.84, 5.07, 29.06], [-4.58, 3.67, 28.72], [-8.81, 2.26, 28.41], [-6.18, 2.2, 27.02], [-5.51, 4.94, 26.67], [-8.17, 4.89, 26.3], [-8.81, 2.17, 25.03], [-6.51, 0.75, 24.64], [-5.85, 3.49, 24.29], [-8.18, 4.73, 22.92], [-7.48, 1.98, 22.62], [-5.2, 0.69, 22.26], [-5.99, 3.43, 20.8], [-8.53, 3.18, 20.67], [-7.87, 0.6, 20.22], [-19.11, 3.48, 30.92], [-3.55, 2.24, 30.61], [-1.21, 0.85, 30.33], [-1.88, 3.7, 29.06], [-19.47, 2.3, 28.72], [-3.85, 0.89, 28.41], [-1.22, 0.83, 27.02], [-0.55, 3.57, 26.67], [-3.21, 3.52, 26.3], [-3.86, 0.84, 25.02], [-1.55, 4.92, 24.63], [-0.89, 2.18, 24.3], [-3.22, 3.55, 22.92], [-2.52, 0.78, 22.58], [-0.21, 4.91, 22.26], [-0.98, 2.23, 20.88], [-3.53, 2.23, 20.68], [-2.8, 5.05, 20.16]], "relaxed_positions_A": [[-11.86, 1.75, 7.48], [-12.95, 4.48, 7.48], [-11.13, 3.63, 7.93], [-13.69, 0.89, 7.94], [-10.34, 5.33, 8.76], [-14.48, 2.59, 8.76], [-12.0, 3.37, 9.92], [-12.82, 0.63, 9.92], [-11.4, 4.94, 11.2], [-13.42, 2.2, 11.21], [-10.4, 1.37, 11.31], [-14.42, 4.11, 11.31], [-12.75, 0.57, 12.59], [-12.06, 3.31, 12.59], [-14.44, 2.54, 13.72], [-10.32, 5.31, 13.64], [-13.41, 4.4, 14.06], [-11.34, 1.71, 13.96], [-12.49, 0.42, 15.26], [-12.05, 3.19, 15.26], [-14.47, 4.16, 16.26], [-10.13, 1.53, 16.44], [-13.47, 0.38, 17.05], [-10.95, 3.19, 17.41], [-12.84, 2.27, 17.7], [-12.03, 4.89, 18.2], [-10.34, 1.69, 19.28], [-15.08, 3.1, 19.36], [-6.9, 1.75, 7.48], [-7.99, 4.48, 7.48], [-6.17, 3.63, 7.93], [-8.72, 0.89, 7.94], [-5.38, 5.33, 8.76], [-9.51, 2.59, 8.76], [-7.04, 3.37, 9.92], [-7.85, 0.63, 9.92], [-6.44, 4.94, 11.2], [-8.45, 2.2, 11.21], [-5.43, 1.37, 11.31], [-9.46, 4.11, 11.31], [-7.79, 0.57, 12.59], [-7.1, 3.31, 12.59], [-9.45, 2.54, 13.78], [-5.42, 5.3, 13.71], [-8.45, 4.45, 14.09], [-6.43, 1.7, 14.02], [-7.67, 0.51, 15.33], [-7.13, 3.22, 15.32], [-9.68, 4.3, 16.06], [-5.16, 1.41, 16.45], [-8.7, 0.32, 17.34], [-6.06, 3.06, 17.23], [-7.77, 2.18, 18.01], [-6.83, 4.91, 17.79], [-5.18, 0.85, 19.37], [-9.43, 4.29, 18.65], [-1.94, 1.75, 7.48], [-3.03, 4.48, 7.48], [-1.21, 3.63, 7.93], [-3.76, 0.89, 7.94], [-0.42, 5.33, 8.76], [-4.55, 2.59, 8.76], [-2.08, 3.37, 9.92], [-2.89, 0.63, 9.92], [-1.48, 4.94, 11.2], [-3.49, 2.2, 11.21], [-0.47, 1.37, 11.31], [-4.5, 4.11, 11.31], [-2.83, 0.57, 12.59], [-2.13, 3.31, 12.59], [-4.53, 2.52, 13.75], [-0.42, 5.21, 13.74], [-3.53, 4.42, 14.06], [-1.45, 1.63, 13.96], [-2.83, 0.52, 15.27], [-2.11, 3.18, 15.23], [-4.63, 4.17, 16.06], [-0.35, 1.19, 16.11], [-3.98, 0.05, 17.61], [-1.15, 2.81, 17.12], [-2.6, 1.74, 18.21], [-2.03, 4.64, 17.55], [-0.08, 4.84, 19.33], [-4.47, 3.55, 18.61], [-16.83, 1.75, 7.48], [-17.92, 4.48, 7.48], [-16.1, 3.63, 7.93], [-18.65, 0.89, 7.94], [-15.3, 5.33, 8.76], [-19.44, 2.59, 8.76], [-16.96, 3.37, 9.92], [-17.78, 0.63, 9.92], [-16.36, 4.94, 11.2], [-18.38, 2.2, 11.21], [-15.36, 1.37, 11.31], [-19.38, 4.11, 11.31], [-17.72, 0.57, 12.59], [-17.02, 3.31, 12.59], [-19.38, 2.52, 13.77], [-15.33, 5.25, 13.74], [-18.38, 4.4, 14.15], [-16.33, 1.65, 14.04], [-17.64, 0.48, 15.37], [-16.96, 3.21, 15.32], [-19.43, 4.01, 16.33], [-15.09, 1.38, 16.14], [-18.73, 0.35, 17.37], [-15.85, 2.95, 17.25], [-17.07, 1.56, 18.21], [-17.2, 4.42, 17.94], [-14.68, 0.22, 18.68], [-19.61, 2.09, 18.54], [-14.14, 2.11, 30.93], [-18.44, 0.86, 30.62], [-16.1, 4.95, 30.33], [-16.77, 2.32, 29.06], [-14.51, 0.92, 28.72], [-18.74, 4.99, 28.42], [-16.11, 4.93, 27.03], [-15.44, 2.19, 26.68], [-18.09, 2.14, 26.31], [-18.72, 4.94, 25.05], [-16.42, 3.52, 24.67], [-15.75, 0.75, 24.32], [-18.11, 2.13, 22.99], [-17.39, 4.83, 22.61], [-15.1, 3.42, 22.35], [-15.9, 0.8, 20.97], [-18.4, 0.83, 20.63], [-17.75, 3.46, 20.3], [-9.18, 0.74, 30.93], [-13.47, 4.97, 30.62], [-11.14, 3.58, 30.33], [-11.8, 0.95, 29.06], [-9.54, 5.03, 28.72], [-13.77, 3.62, 28.42], [-11.15, 3.56, 27.03], [-10.47, 0.82, 26.68], [-13.13, 0.77, 26.31], [-13.75, 3.54, 25.07], [-11.45, 2.09, 24.66], [-10.79, 4.79, 24.31], [-13.12, 0.64, 23.0], [-12.41, 3.33, 22.62], [-10.15, 1.92, 22.3], [-10.92, 4.72, 20.9], [-13.47, 4.64, 20.66], [-12.82, 1.86, 20.32], [-4.22, 4.84, 30.93], [-8.51, 3.6, 30.62], [-6.17, 2.21, 30.33], [-6.84, 5.06, 29.06], [-4.58, 3.66, 28.72], [-8.81, 2.25, 28.42], [-6.18, 2.19, 27.03], [-5.51, 4.93, 26.68], [-8.17, 4.88, 26.31], [-8.78, 2.16, 25.04], [-6.5, 0.74, 24.64], [-5.84, 3.48, 24.29], [-8.17, 4.74, 22.93], [-7.47, 2.0, 22.61], [-5.22, 0.72, 22.25], [-6.0, 3.49, 20.76], [-8.53, 3.19, 20.64], [-7.89, 0.63, 20.22], [-19.11, 3.47, 30.93], [-3.55, 2.23, 30.62], [-1.21, 0.84, 30.33], [-1.88, 3.69, 29.06], [-19.47, 2.29, 28.72], [-3.85, 0.88, 28.42], [-1.22, 0.82, 27.03], [-0.55, 3.56, 26.68], [-3.2, 3.51, 26.31], [-3.84, 0.83, 25.02], [-1.55, 4.92, 24.65], [-0.88, 2.17, 24.32], [-3.21, 3.56, 22.93], [-2.52, 0.82, 22.59], [-0.22, 4.94, 22.3], [-0.97, 2.29, 20.89], [-3.53, 2.27, 20.67], [-2.78, 5.07, 20.2]], "largest_force_eV_per_A": 0.02}, "notes_on_the_results": {"warnings": ["The joined cell has rearranged, moving an atom of Pd in Pd₅B₂ by 2.1 Å, and another search could end elsewhere.", "Alone, the slab of Pd₅B₂ has rearranged, moving an atom of Pd by 1.2 Å. Its bare levels are that slab's, and the work is measured against it."]}, "run_times": ["structure search with the learned potential PET-MAD and D3 (184 atoms): 471 s on 16 vCPUs (AMD EPYC).", "r²SCAN+rVV10 relaxation of a slab in our DFT code, 7 runs (72 to 184 atoms): 233 to 1,672 s each on 16 vCPUs (Intel Xeon).", "r²SCAN+rVV10 single point of a slab in our DFT code, 7 runs (72 to 184 atoms): 120 to 1,357 s each on 16 vCPUs (Intel Xeon)."]}